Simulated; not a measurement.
{"material": "amorphous Zr₀.₈La₀.₂O₁.₉ on monolayer WSe₂", "family": "amorphous insulators on monolayer channels", "design": {"channel": "WSe2", "host": "Zr", "guest": "La", "share": 0.2, "nitrogen": 0}, "what": "one cell of amorphous Zr₀.₈La₀.₂O₁.₉", "formula": "La6Zr24O57", "method": "Quenched from the melt with the learned potential PET-MAD, which also gave the vibrations, and relaxed with its cell in r²SCAN (our DFT code). The gap with vibrations is from one snapshot, so its difference from the gap at rest is noisy. A gap is at Γ. It passes over one filled level for every 20 anions, and up to as many empty ones that are spread over fewer than ten atoms. The optical permittivity is from r²SCAN in VASP.", "check_against_measurements": {"summary": "This method failed its check, against 20 barriers for holes by photoemission on MoS₂ and WS₂ of one or more layers. A change of insulator was 1.31 eV off (root mean square), where 0.5 was allowed and predicting no change gives 1.28. The values were 1.0 eV off, and the worst, one each of TiO₂ and ZnO, 2.5 eV. Three changes of channel on silica were 0.95 eV off, against 0.57. Six conduction edges by internal photoemission were from 0.4 eV too low to 1.4 eV too high. These figures are from before hydrogen was tethered to the anions in the melt. The channel's gap, which the barrier for electrons subtracts, is unchecked, as are the density, the permittivity and the bonds.", "properties": {}}, "caveats": ["By our own rule, a cell is partly crystallised if its cations' strongest Bragg peak is over half a perfect crystal's. Glassy ones have 0.15 to 0.4 of it, and some lie between.", "The hybrid's gaps of these glasses can miss those of real films by about 2 eV either way. Silica's is 9.9 eV against a measured 8.9 (Afanas'ev and Stesmans, 2000)."], "quench_ps": 13.8, "partly_crystallised": false, "density_g_cm3": 5.658, "optical_permittivity_zz": 4.581, "gap_ev": {"r2scan": 4.215, "hse06": 5.304, "dielectric_dependent_pbe0": 5.771, "dielectric_dependent_pbe0_with_vibrations": 5.474}, "cations": {"La": {"anions_around": 8.333, "median_bond_angstrom": 2.522}, "Zr": {"anions_around": 6.625, "median_bond_angstrom": 2.134}}, "largest_force_left_ev_angstrom": 0.038, "structure_from_learned_potential": {"lattice_angstrom": [[10.516, 0.0, 0.0], [0.0, 10.516, 0.0], [0.0, 0.0, 10.516]], "sites_fractional": [["O", 0.9745, 0.0868, 0.3252], ["O", 0.4423, 0.1242, 0.9039], ["Zr", 0.8181, 0.5405, 0.3893], ["O", 0.0299, 0.7367, 0.7846], ["Zr", 0.593, 0.1314, 0.4735], ["O", 0.33, 0.333, 0.7482], ["Zr", 0.3893, 0.9718, 0.1774], ["O", 0.2852, 0.3123, 0.1216], ["O", 0.8459, 0.5353, 0.5948], ["Zr", 0.2061, 0.2572, 0.626], ["O", 0.7406, 0.108, 0.8579], ["O", 0.0281, 0.8517, 0.2977], ["Zr", 0.8801, 0.3478, 0.635], ["O", 0.7316, 0.9914, 0.516], ["La", 0.5523, 0.3459, 0.1749], ["O", 0.9577, 0.9821, 0.8585], ["O", 0.2919, 0.8286, 0.2784], ["O", 0.0304, 0.8228, 0.052], ["O", 0.2207, 0.4882, 0.9313], ["O", 0.1752, 0.587, 0.1747], ["O", 0.5065, 0.0912, 0.6379], ["O", 0.9748, 0.9529, 0.5944], ["O", 0.2213, 0.1033, 0.7523], ["O", 0.7388, 0.8516, 0.0289], ["O", 0.4771, 0.1348, 0.186], ["La", 0.6801, 0.0539, 0.0939], ["Zr", 0.3025, 0.2467, 0.9268], ["Zr", 0.6359, 0.8068, 0.3764], ["Zr", 0.8949, 0.9315, 0.4164], ["O", 0.6128, 0.5417, 0.07], ["O", 0.7264, 0.2198, 0.6099], ["O", 0.5056, 0.3052, 0.4366], ["La", 0.4293, 0.934, 0.791], ["O", 0.0869, 0.3397, 0.2686], ["O", 0.4893, 0.9069, 0.0295], ["O", 0.8289, 0.6349, 0.1975], ["Zr", 0.906, 0.2171, 0.9189], ["Zr", 0.111, 0.9456, 0.7451], ["Zr", 0.8764, 0.8008, 0.9077], ["O", 0.2198, 0.0475, 0.1286], ["Zr", 0.3575, 0.8416, 0.4691], ["La", 0.6826, 0.6665, 0.6726], ["O", 0.5314, 0.7434, 0.2242], ["O", 0.7643, 0.8564, 0.7561], ["O", 0.2383, 0.171, 0.4544], ["O", 0.489, 0.9666, 0.372], ["O", 0.9542, 0.182, 0.7201], ["O", 0.7515, 0.9191, 0.2772], ["La", 0.5882, 0.265, 0.7951], ["O", 0.3359, 0.6514, 0.4471], ["O", 0.829, 0.3787, 0.8293], ["Zr", 0.8818, 0.2595, 0.266], ["O", 0.5166, 0.4933, 0.6783], ["O", 0.9951, 0.5807, 0.0131], ["Zr", 0.5882, 0.7247, 0.0184], ["O", 0.9306, 0.349, 0.0818], ["O", 0.8838, 0.352, 0.4368], ["O", 0.7621, 0.4192, 0.2407], ["O", 0.2399, 0.8725, 0.6068], ["O", 0.0064, 0.596, 0.3799], ["O", 0.2318, 0.8638, 0.8771], ["O", 0.708, 0.2901, 0.0206], ["O", 0.9066, 0.1066, 0.0905], ["Zr", 0.4591, 0.4866, 0.4884], ["O", 0.3762, 0.6564, 0.0264], ["Zr", 0.1616, 0.6818, 0.9156], ["O", 0.0703, 0.391, 0.6428], ["Zr", 0.0454, 0.9929, 0.1597], ["O", 0.1033, 0.2563, 0.9428], ["Zr", 0.4012, 0.5354, 0.8433], ["O", 0.7609, 0.6399, 0.9029], ["O", 0.3968, 0.4714, 0.2876], ["O", 0.7115, 0.1765, 0.3], ["O", 0.2629, 0.6323, 0.7503], ["Zr", 0.8164, 0.0345, 0.6934], ["Zr", 0.7963, 0.4901, 0.035], ["Zr", 0.2602, 0.3077, 0.3267], ["Zr", 0.1148, 0.4117, 0.0765], ["O", 0.5182, 0.7068, 0.8362], ["La", 0.1211, 0.5964, 0.5743], ["O", 0.457, 0.3782, 0.9447], ["O", 0.2673, 0.414, 0.4973], ["O", 0.8043, 0.749, 0.4549], ["O", 0.6211, 0.5832, 0.4324], ["Zr", 0.3541, 0.6463, 0.2194], ["O", 0.5261, 0.8008, 0.5522], ["Zr", 0.0083, 0.6837, 0.2031]]}, "structure_after_r2scan": {"lattice_angstrom": [[10.544, -0.076, -0.202], [-0.076, 10.777, -0.012], [-0.202, -0.012, 10.168]], "sites_fractional": [["O", 0.9748, 0.091, 0.3173], ["O", 0.4474, 0.1084, 0.9156], ["Zr", 0.8107, 0.5488, 0.3843], ["O", 0.0428, 0.7386, 0.7812], ["Zr", 0.5891, 0.1371, 0.4671], ["O", 0.323, 0.3084, 0.7564], ["Zr", 0.3847, 0.9793, 0.1706], ["O", 0.2787, 0.3049, 0.1325], ["O", 0.8545, 0.5435, 0.5947], ["Zr", 0.1795, 0.2497, 0.6444], ["O", 0.7447, 0.1079, 0.8493], ["O", 0.0257, 0.8572, 0.2884], ["Zr", 0.8713, 0.3572, 0.6318], ["O", 0.7354, 0.9966, 0.504], ["La", 0.5492, 0.3487, 0.1774], ["O", 0.9653, 0.9827, 0.8571], ["O", 0.2998, 0.8299, 0.2721], ["O", 0.034, 0.8196, 0.0451], ["O", 0.23, 0.4891, 0.9418], ["O", 0.1763, 0.5999, 0.1709], ["O", 0.5152, 0.0817, 0.6366], ["O", 0.9826, 0.9597, 0.5908], ["O", 0.2104, 0.0971, 0.7726], ["O", 0.7465, 0.8605, 0.0116], ["O", 0.4751, 0.1369, 0.1893], ["La", 0.6754, 0.06, 0.0819], ["Zr", 0.2994, 0.2244, 0.9409], ["Zr", 0.6396, 0.8286, 0.3757], ["Zr", 0.9025, 0.9411, 0.4071], ["O", 0.6007, 0.5337, 0.028], ["O", 0.7185, 0.2287, 0.5998], ["O", 0.4816, 0.2971, 0.4398], ["La", 0.4397, 0.9225, 0.7943], ["O", 0.0833, 0.3468, 0.2724], ["O", 0.5015, 0.8988, 0.05], ["O", 0.8183, 0.6444, 0.1766], ["Zr", 0.9042, 0.2227, 0.9151], ["Zr", 0.1195, 0.9341, 0.7498], ["Zr", 0.8827, 0.8003, 0.8961], ["O", 0.2131, 0.0517, 0.1103], ["Zr", 0.3631, 0.8387, 0.4704], ["La", 0.6796, 0.6605, 0.6716], ["O", 0.5477, 0.7202, 0.2376], ["O", 0.7751, 0.8552, 0.7368], ["O", 0.2166, 0.1735, 0.4685], ["O", 0.4855, 0.9681, 0.3686], ["O", 0.9528, 0.1913, 0.7112], ["O", 0.7516, 0.9281, 0.2641], ["La", 0.5759, 0.2581, 0.7914], ["O", 0.3408, 0.6514, 0.4518], ["O", 0.8186, 0.3827, 0.828], ["Zr", 0.8812, 0.2665, 0.2609], ["O", 0.5131, 0.4859, 0.6982], ["O", 0.9965, 0.5736, 0.0112], ["Zr", 0.6075, 0.7271, 0.0309], ["O", 0.9282, 0.3514, 0.0749], ["O", 0.88, 0.363, 0.4312], ["O", 0.7618, 0.4284, 0.226], ["O", 0.256, 0.8782, 0.6146], ["O", 0.9997, 0.6042, 0.3762], ["O", 0.2448, 0.8589, 0.8904], ["O", 0.7006, 0.2828, 0.0177], ["O", 0.9042, 0.1136, 0.0835], ["Zr", 0.4507, 0.4791, 0.5006], ["O", 0.3797, 0.6605, 0.0315], ["Zr", 0.177, 0.6794, 0.9261], ["O", 0.0616, 0.398, 0.6556], ["Zr", 0.0402, 0.9938, 0.142], ["O", 0.1009, 0.2643, 0.9373], ["Zr", 0.4144, 0.5316, 0.8741], ["O", 0.771, 0.6432, 0.8958], ["O", 0.3915, 0.4721, 0.2912], ["O", 0.7107, 0.1875, 0.2989], ["O", 0.2754, 0.6282, 0.7623], ["Zr", 0.8211, 0.0343, 0.6878], ["Zr", 0.7937, 0.4874, 0.0201], ["Zr", 0.2561, 0.3054, 0.3408], ["Zr", 0.1158, 0.4128, 0.0766], ["O", 0.529, 0.7173, 0.8451], ["La", 0.1177, 0.5903, 0.5852], ["O", 0.4478, 0.3582, 0.9564], ["O", 0.259, 0.414, 0.5091], ["O", 0.7965, 0.7505, 0.4474], ["O", 0.6225, 0.5489, 0.4513], ["Zr", 0.3567, 0.6463, 0.2292], ["O", 0.534, 0.8022, 0.5527], ["Zr", 0.0036, 0.6846, 0.1966]]}, "run_times": ["r²SCAN and HSE06 on the channel in our DFT code, 2 runs (3 to 12 atoms): 24 to 45 s each on 16 vCPUs (AMD EPYC, Intel Xeon).", "melt, quench and vibrations of the glass with PET-MAD, 6 runs (87 atoms): 1,608 to 2,473 s each on 4 vCPUs (AMD EPYC).", "r²SCAN relaxation of the glass in our DFT code, 6 runs (87 atoms): 138 to 310 s each on 16 vCPUs (AMD EPYC, Intel Xeon).", "levels of the glass in our DFT code, once with HSE06 and twice with dielectric-dependent PBE0, 6 runs (87 atoms): 218 to 367 s each on 16 vCPUs (AMD EPYC, Intel Xeon).", "melt and quench of the film with PET-MAD, 16 runs (128 atoms): 1,091 to 3,009 s each on 4 vCPUs (AMD EPYC, Intel Xeon).", "relaxation of the sheet on the film with PET-MAD and D3, 16 runs (164 atoms): 235 to 775 s each on 4 vCPUs (AMD EPYC, Intel Xeon).", "r²SCAN+rVV10 relaxation of the stack in our DFT code, 16 runs (164 atoms): 88 to 210 s each on 16 vCPUs (AMD EPYC, Intel Xeon)."]}